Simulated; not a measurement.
{"formula": "Ti3CBi", "space_group": "Cmcm", "property": "relaxed structure and formation energy", "method": {"name": "r²SCAN", "program": "our DFT code", "known_error": "On compounds other than oxides and halides in our tests, it missed measured formation enthalpies by 0.06 eV per atom and volumes by 1.6% on average. Its competing phases and elements may have used one too. Put on one zero, their energies agreed within 0.13 meV per atom in nine of ten, but about one magnetic run in fifty ended in another state."}, "notes": ["A learned potential took the relaxation's first steps, and DFT finished it. No distortion of lower symmetry was looked for, except any that an order of spins or orbitals brings, so the crystal may be unstable against one.", "The values with spin–orbit coupling rest on a further run, with no atom moved. All the others leave it out. In our tests on six compounds, our DFT code and VASP differed by 0.01 eV per atom on average in the coupling's effect on the formation energy.", "The hull is built from a list of measured and predicted phases of these elements, in the same method. Most of those were relaxed by a learned potential and then loosely by DFT, which in a few left the potential's cell as it was.", "In our tests the cohesive energies of 22 transition metals missed by 0.4 eV per atom on average, and a compound carries its elements' errors in proportion.", "Without spin–orbit coupling, which lowers free atoms of Tl, Pb, Bi and Po, the cohesive energy is too high.", "The states at the Fermi level are averaged over about 0.1 eV.", "A label such as Ti1 counts that element's sites, in the structure's order.", "The formation energy is relative to ω-Ti (lower in r²SCAN than its usual form), graphite and rhombohedral Bi.", "Our list of phases has no other structure of this formula, so none was compared."], "values": {"formation_energy_eV_per_atom": -0.588, "energy_above_hull_meV_per_atom": 0, "cohesive_energy_eV_per_atom": 5.38, "band_gap_eV": 0.0, "states_at_fermi_level_per_eV_per_atom": 0.57, "unenhanced_sommerfeld_coefficient_mJ_per_K2_per_mol_of_atoms": 1.35, "density_g_per_cm3": 7.49, "volume_Å3_per_atom": 16.16, "magnetic_order": "none", "formation_energy_with_spin_orbit_eV_per_atom": -0.57, "band_gap_with_spin_orbit_eV": 0.0, "states_at_fermi_level_with_spin_orbit_per_eV_per_atom": 0.58, "dimensions_of_bonding": 3, "is_polar": false, "nearest_neighbours_Å": {"Ti–C": 2.13, "Ti–Bi": 2.93}, "neighbours": {"Ti1": "2 C at 2.13 Å (157° apart), 10 Ti (4 at 2.92, 4 at 3.10 and 2 at 3.27 Å) and 2 Bi at 2.94 Å", "Ti2": "2 C at 2.13 Å (100° apart), 8 Ti at 2.73 to 3.38 Å and 3 Bi at 2.93 Å", "C": "6 Ti at 2.13 Å [CTi₆ octahedron, angles 80 to 100°]", "Bi": "8 Ti (6 at 2.93 and 2 at 2.94 Å) and 2 Bi at 3.27 Å"}, "lowest_mixture_of_other_formulas": [{"formula": "Ti2Bi", "space_group": "I4/mmm", "share_of_atoms": 0.4, "formation_energy_eV_per_atom": -0.248, "structure_is_from": "the Materials Project"}, {"formula": "Ti3C2", "space_group": "Fddd", "share_of_atoms": 0.333, "formation_energy_eV_per_atom": -0.903, "structure_is_from": "Alexandria"}, {"formula": "Ti2CBi", "space_group": "P2_1/m", "share_of_atoms": 0.267, "formation_energy_eV_per_atom": -0.673, "structure_is_by_analogy": true}], "energy_above_that_mixture_meV_per_atom": -9}, "structure": {"cell": {"a": 3.267, "b": 11.87, "c": 8.336}, "sites": [["Ti", "4c", 0, 0.0362, 0.25], ["Ti", "8f", 0, 0.3897, 0.0472], ["C", "4a", 0, 0, 0], ["Bi", "4c", 0, 0.742, 0.25]], "relaxed_in": "r²SCAN", "before_relaxation": {"source": "a calculated one from the Open Quantum Materials Database", "space_group": "Cmcm", "cell": {"a": 3.259, "b": 11.967, "c": 8.376}, "sites": [["Ti", "4c", 0, 0.0345, 0.25], ["Ti", "8f", 0, 0.3902, 0.0459], ["C", "4a", 0, 0, 0], ["Bi", "4c", 0, 0.7419, 0.25]]}}, "notes_on_the_results": {"notes": ["The relaxed crystal is itself among the listed phases, one from OQMD.", "No lower state came from starting with parallel or opposed spins."]}, "run_times": {"relaxation_and_ground_state": ["The learned potential PET-MAD, first guess at the structure, which DFT may not use (10 atoms): 17 s on 4 vCPUs (AMD EPYC).", "Our DFT code, r²SCAN single point, 10 runs (10 atoms): from 13 s (240 k-points, light settings) to 40 s (270 k-points, spin-polarised, light settings) on 4 vCPUs (AMD EPYC), summing to 3.9 min.", "Our DFT code, r²SCAN single point, 3 runs (spin-polarised, light settings): from 14 s (20 atoms, 120 k-points) to 16 s (10 atoms, 270 k-points) on 16 vCPUs (AMD EPYC), summing to 44 s.", "Our DFT code, r²SCAN relaxation (10 atoms, 288 k-points, 6 steps): 14 s on 16 vCPUs (AMD EPYC).", "Our DFT code, r²SCAN single point with band energies (10 atoms, 288 k-points, bands at 238 k-points): 12 s on 16 vCPUs (AMD EPYC).", "Our DFT code, r²SCAN single point with density of states (10 atoms, 108 k-points, 864-point k-mesh for the density of states): 13 s on 16 vCPUs (AMD EPYC).", "Our DFT code, r²SCAN+SOC single point with density of states (10 atoms, 108 k-points, 864-point k-mesh for the density of states): 31 s on 16 vCPUs (AMD EPYC).", "Together these used 47 vCPU-minutes."]}}